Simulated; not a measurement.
{"formula": "La5Ir2Sn2", "space_group": "Cmce", "property": "electric field gradients and quadrupole couplings", "method": {"name": "r²SCAN", "program": "dft", "known_error": "These runs use's own PAW data, which differ from the ground state's."}, "notes": ["The gradients are for atoms at rest. Vzz is the tensor's principal value of largest size. A coupling is the size of eQVzz/h, for the isotope's tabulated quadrupole moment Q (Stone, IAEA, INDC(NDS)-0833, 2021). A site's number counts its element's sites in the structure's order.", "Spin–orbit coupling is left out, which can move the gradients at and beside Ir and Sn. In our tests it moved some heavy elements' by next to nothing, and Bi's in Bi₂Se₃ by over half."], "caution": "Some of these results are doubtful; see the notes after them.", "values": {"sites": {"La1": {"Vzz_1e21_V_per_m2": -7.4, "asymmetry": 0.65, "isotope": "139La", "quadrupole_coupling_size_MHz": 36.9, "highest_NQR_line_MHz": 7.55}, "La2": {"Vzz_1e21_V_per_m2": -7.28, "asymmetry": 0.85, "isotope": "139La", "quadrupole_coupling_size_MHz": 36.3, "highest_NQR_line_MHz": 7.16}, "Ir": {"Vzz_1e21_V_per_m2": -35.2, "asymmetry": 0.44, "Vzz_axis": "at 87° to its shortest bond (to La)", "isotope": "191Ir", "quadrupole_coupling_size_MHz": 695, "highest_NQR_line_MHz": 359}, "Sn": {"Vzz_1e21_V_per_m2": 26.5, "asymmetry": 0.19}}}, "structure": {"cell": {"a": 16.199, "b": 8.888, "c": 7.447}, "sites": [["La", "4a", 0, 0, 0], ["La", "16g", 0.1201, 0.1795, 0.3539], ["Ir", "8f", 0, 0.1206, 0.6381], ["Sn", "8d", 0.2116, 0, 0]], "relaxed_in": "r²SCAN", "starting_structure": "a calculated one from the Alexandria database"}, "ground_state": {"method": "r²SCAN", "program": "dft", "energy_above_hull_meV_per_atom": 107, "magnetic_order": "none"}, "notes_on_the_results": {"notes": ["By Löwdin's projections in the DFT code, Ir's d orbitals hold 8.11 electrons, and dxy + dx²−y² − (dxz + dyz)/2 − dz² is +0.02, with z along the axis of Vzz. These counts move charge from anions to cations, so they compare only between sites with like neighbours, and to about 0.03 electron. A positive imbalance makes Vzz more positive, but uneven p orbitals, which aren't counted, often outweigh it.", "The gradient at Ir is less sure than the known error says.", "At La1, La2 and Sn, a coarser mesh of k-points may change the gradient by up to a quarter, or by 0.04 × 10²¹ V/m² where it is small.", "Where the asymmetry is near 1, Vzz's sign and axis say little."]}, "run_times": {"this_property": ["r²SCAN single point with electric field gradients (18 atoms, 360 k-points): 3.0 min on 4 vCPUs (Intel Xeon).", "r²SCAN single point with electric field gradients on a coarser k-mesh as a check (18 atoms, 160 k-points): 2.5 min on 4 vCPUs (Intel Xeon).", "r²SCAN single point (18 atoms, 160 k-points): 39 s on 16 vCPUs (Intel Xeon).", "Together these used 33 vCPU-minutes."]}}